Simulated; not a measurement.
{"formula": "Zn2GaO2N", "space_group": "Cmc2_1", "property": "point defect", "of": {"defect": "O vacancy"}, "method": {"name": "DD-RSH-CAM supercell at one k-point, with the atoms held where r²SCAN left them after a search in PBEsol, and corrected for its size", "program": "VASP 6.6.1, with our DFT code for the band gap and the permittivities, and pydefect 0.10.1 for the correction", "known_error": "Seven anion vacancies' levels were 0.2 eV from measured ones on average."}, "notes": ["Charges from +2 to 0 were calculated, in a supercell of 72 atoms whose images lie 9.6 Å apart. There, at one mean-value k-point, away from Γ, VASP relaxed seven defect structures with PBEsol, and then, with r²SCAN, the best at each charge that the defect held. A relaxation stops, often at its first step in the second functional, once it is predicted to gain under 4 meV more in the first or 8 meV in the second, and that gain is counted. One that runs out of steps may have up to 50 meV left. The size correction (after Kumagai and Oba) uses a static permittivity of 9.2 to 10.6 by axis.", "In our tests on nine oxides of Zn, Cd or main-group metals, DD-RSH-CAM's gap was always wider than the measured one, by 0.7 eV on average. So this gap may be too wide, and levels may lie nearer one edge or both than is given.", "The remaining notes are on the crystal's structure and ground state.", "The gap of an oxide of Zn, Cd, In or tetravalent Sn in r²SCAN is often half the real one."], "caution": "Some of these results are doubtful; see the notes after them.", "structure": {"cell": {"a": 9.607, "b": 5.59, "c": 5.229}, "sites": [["Zn", "8b", 0.1613, 0.1707, 0], ["Ga", "4a", 0, 0.3443, 0.4941], ["O", "8b", 0.1602, 0.1729, 0.6118], ["N", "4a", 0, 0.3433, 0.1331]], "relaxed_in": "r²SCAN", "starting_structure": "a calculated one from the Alexandria database"}, "values": {"host_band_gap_eV": 3.53, "stable_charges": [2, 0], "further_charges_may_be_stable": true, "transition_levels": [{"charges": "+2/0", "above_valence_band_eV": 2.16, "below_conduction_band_eV": 1.37}]}, "ground_state": {"method": "r²SCAN", "program": "our DFT code", "energy_above_hull_meV_per_atom": 18, "magnetic_order": "none"}, "notes_on_the_results": {"notes": ["VASP then ran DD-RSH-CAM on three of the defect's structures and on the perfect cell, with the atoms held. Those are the states that were stable in r²SCAN or might become so, and the hybrid hasn't tested any other charge. The valence-band top is the perfect cell's highest level, moved by r²SCAN's step from its k-point to the true top, and the gap of 3.5 eV is DD-RSH-CAM's by our DFT code. DD-RSH-CAM's share of exact exchange falls from 100% at short range to 21% at long range, which is the inverse of the crystal's electronic permittivity, and is half way between at 0.3 Å.", "As the Fermi level rises through the gap, the defect's charge goes from +2 to 0. (+2/0) lies 2.16 eV above the valence-band top and 1.37 eV below the conduction-band bottom. It takes more than one electron at once, but there the charge +1 lies 0.04 eV higher, so near that a negative U isn't shown. No negative state was found to be stable in the gap.", "Counting from the valence-band top, the study from r²SCAN's energies, in HSE06's gap of 2.6 eV, has (+2/0) at 1.41 eV. That puts (+2/0) 1.23 eV below HSE06's conduction-band bottom.", "At a charge of +2, its nearest Ga (at first 1.91 Å away) moves about 0.35 Å outwards, and its 3 nearest Zn (at first 2.02 Å away) move about 0.35 Å outwards. At a charge of 0, its nearest Ga (at first 1.91 Å away) moves about 0.15 Å inwards, and its 3 nearest Zn (at first 2.02 Å away) move about 0.2 Å inwards.", "At a charge of 0, DD-RSH-CAM leaves a force of 0.8 eV/Å, net of any in the perfect cell, on an atom, so that state might gain up to some tenths of an eV by relaxing.", "No run was made at a negative charge, since the search stops where PBEsol shows no level of the defect's own for more electrons, so such a state isn't ruled out."]}, "run_times": {"this_property": ["Our DFT code, r²SCAN DFPT permittivity and Born charges with their ground state (12 atoms, 5×5×5 k-mesh, further k-points of its own for the field's response): 55 s on 16 vCPUs (AMD EPYC).", "Our DFT code, RPA@r²SCAN dielectric matrix at one q-point with its ground state (12 atoms, 4 k-points, 1,260 empty bands, 150 eV screening cutoff): 20 s on 16 vCPUs (AMD EPYC).", "Our DFT code, DD-RSH-CAM single point (12 atoms, 64 k-points): 51 s on 16 vCPUs (AMD EPYC).", "Our DFT code, r²SCAN single point (12 atoms, 72 k-points): 18 s on 4 vCPUs (AMD EPYC 7R43).", "Our DFT code, HSE06 single point (12 atoms, 64 k-points): 21 s on 16 vCPUs (AMD EPYC).", "Our DFT code, r²SCAN single point with band energies (12 atoms, 126 k-points, bands at 4 k-points): 10 s on 4 vCPUs (Intel Xeon Platinum 8375C).", "Our DFT code, r²SCAN DFPT Γ-point phonons, permittivity and Born charges with their ground state (12 atoms, 5×5×5 k-mesh, further k-points of its own for the field's response): 4.1 min on 4 vCPUs (Intel Xeon Platinum 8488C).", "pydefect, finite-size charge corrections, 8 runs: 2 to 3 s each on 4 vCPUs (AMD EPYC), summing to 20 s.", "Its runs, timed or not, include those on the perfect crystal, and the semilocal search for the defect's structures."]}}